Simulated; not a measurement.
{"formula": "RuSi", "space_group": "P2_13", "property": "a dopant's or impurity's charge states, levels and formation energy", "of": {"defect": "interstitial Na"}, "series": ["Guests between the atoms in RuSi (P2_13)", "Na between the atoms in different crystals"], "results": {"r²SCAN": {"method": {"name": "r²SCAN supercell at one k-point, searched from several starting structures in PBEsol, corrected for its size, and set against HSE06's band edges, with the energies of the states that are stable or nearly so from a larger supercell of 160 atoms at four k-points", "program": "VASP 6.6.1 for the supercells and the alignment of the band edges, and our DFT code for the host's permittivities, gap in HSE06 and competing phases, with our own scripts for the search, the relaxations and the size correction", "known_error": "As it's run here, against 10 measured levels of interstitials (all in Si or Ge), this method was 0.08 eV off on average, or 7% of the gap (18% at worst), where guessing mid-gap is 27% off. Any that it didn't find in the gap (2) count as at its edge. That passed our mark. For impurities of all sorts it missed our pass mark in Ge, since it lacked over a fifth of the levels and it often mistook the change from one guest to another: 29 levels were 24% of the gap off on average, and mostly too high. The tests of the method as it's run here weren't blind: the calculation, and our rules for which values count, were refined after results on those cases had been seen, though nothing was fitted to them. Formation energies were checked only for 8 interstitial 3d metals in Si, and were 0.43 eV (16%) from measured ones on average, and mostly too low.", "formation_energies": "They are VASP's, all lowered by 0.06 eV, which is our DFT code's difference from it on single points at a charge of +1, each with its own elements. That is because VASP's PAW files here are lighter."}, "values": {"host_band_gap_in_HSE06_eV": 0.74, "stable_charges": null, "transition_levels": [{"charges": "+1/0", "above_valence_band_eV": null, "below_conduction_band_eV": null}], "formation_energy_with_fermi_level_at_valence_band_top_eV": {"+1": 6.37, "0": null}, "formation_energy_with_fermi_level_in_mid_gap_eV": null, "growth_for_these_energies": {"favours_the_defect": "most", "chemical_potentials_from_elements_at_0_K_eV": {"Na": 0.0}, "in_equilibrium_with": ["elemental Na"]}, "unpaired_electrons": {"+1": 0, "0": 1}}, "bader_charges": {"method": "Bader's partition of r²SCAN's density in our DFT code, on VASP's structures and spins, in units of e. They are usually much smaller than formal charges.", "doubt": "For this defect, or for many in silicon, our DFT code warned of the partition, or left some electrons in basins without a nucleus. So all these charges may be far off.", "by_the_cell's_charge": {"+1": {"guest": 0.72, "nearest_neighbours": [{"element": "Ru", "count": 4, "mean_charge": -0.73, "in_the_perfect_crystal": -0.77}, {"element": "Si", "count": 3, "mean_charge": 0.6, "in_the_perfect_crystal": 0.77}]}, "0": {"guest": 0.71, "nearest_neighbours": [{"element": "Ru", "count": 3, "mean_charge": -0.83, "in_the_perfect_crystal": -0.77}, {"element": "Si", "count": 3, "mean_charge": 0.52, "in_the_perfect_crystal": 0.77}]}}}, "second_code": {"method": "Our DFT code repeated the stable states in r²SCAN as single points on VASP's structures and spins, with its own PAW files and its own energies of the elements. It then searched each for a lower electronic state, with the spin free and the atoms held. The structures, the band edges, any change in a larger supercell and any hydrogen-like estimate are taken from the first calculation, so those aren't checked.", "search_by_charge": {"+1": "It found no state more than 0.05 eV lower.", "0": "It found no state more than 0.05 eV lower."}}}, "HSE06": {"method": {"name": "HSE06 supercell at one k-point, with the atoms relaxed from where r²SCAN left them after a search in PBEsol, and corrected for its size, with r²SCAN's changes of energy in a larger supercell of 160 atoms at four k-points", "program": "Our DFT code, after the semilocal runs in VASP 6.6.1, with our own scripts for the search, the relaxations and the size correction", "known_error": "As it's run here, against 9 measured levels of interstitials (all in Si or Ge), this method was 0.13 eV off on average, or 12% of the gap (28% at worst), where guessing mid-gap is 26% off. Any that it didn't find in the gap (2) count as at its edge. That missed our pass mark, since it lacked over a fifth of the levels. It gave no value for 1 more. For impurities of all sorts it missed our pass mark in Ge, since it lacked over a fifth of the levels and it often mistook the change from one guest to another: 30 levels were 24% of the gap off on average, and mostly too high. The tests of the method as it's run here weren't blind: the calculation, and our rules for which values count, were refined after results on those cases had been seen, though nothing was fitted to them."}, "values": {"host_band_gap_eV": 0.74, "stable_charges": null, "transition_levels": null}}, "DD-RSH-CAM": {"method": {"name": "DD-RSH-CAM supercell at one k-point, with the atoms relaxed from where r²SCAN left them after a search in PBEsol, and corrected for its size, with r²SCAN's changes of energy in a larger supercell of 160 atoms at four k-points", "program": "Our DFT code, after the semilocal runs in VASP 6.6.1, with our own scripts for the search, the relaxations and the size correction", "known_error": "As it's run here, against 9 measured levels of interstitials (all in Si or Ge), this method was 0.23 eV off on average, or 20% of the gap (54% at worst), and mostly too high, where guessing mid-gap is 26% off. Any that it didn't find in the gap (2) count as at its edge. That missed our pass mark, since it lacked over a fifth of the levels. It gave no value for 1 more. For impurities of all sorts it missed our pass mark in Ge, since it lacked over a fifth of the levels and it often mistook the change from one guest to another: 30 levels were 23% of the gap off on average, and mostly too high. The tests of the method as it's run here weren't blind: the calculation, and our rules for which values count, were refined after results on those cases had been seen, though nothing was fitted to them."}, "values": {"host_band_gap_eV": 0.47, "stable_charges": null, "transition_levels": null}}}, "agreement": "No functional gave this defect settled charges or levels, so there are none to compare.", "explaining_quantities": {"about": "These are for the first supercell, and the charges that came out stable, except those whose energy is only an estimate. Each functional relaxes from the last one's structure, and stops once it's predicted to gain under 8 meV more (16 in r²SCAN, after its first step), so distances may be a few hundredths of an Å off its own minimum, or still the last one's. One k-point can split bonds that should be equal, by as much as 6% for a soft centre in a narrow gap, and so a splitting of that size doesn't show a real distortion. A guest's move off its site may be false too. Orbitals are Kohn–Sham ones at the supercell's one k-point, which misses the band edges, and count from that functional's own valence-band top with no correction for the cell's charge, so they aren't transition levels. The nearest atoms needn't all be bonded.", "host_band_edges_on_r²SCAN's_structure_with_the_mean_potentials_aligned": {"r²SCAN": {"valence_band_top_eV": 0.0, "conduction_band_bottom_eV": 0.29}, "HSE06": {"valence_band_top_eV": -0.31, "conduction_band_bottom_eV": 0.43}}, "host_static_permittivity_in_r²SCAN_principal_values": [49.6, 49.6, 49.6], "r²SCAN": {"moments_and_shares": "within VASP's atomic spheres", "by_charge": {"+1": {"is_settled": false, "nearest_atoms_Å": {"Si": [2.27, 2.69, 2.69, 2.78, 2.83], "Ru": [2.37, 2.4, 2.54, 2.71, 2.84]}, "largest_move_of_a_host_atom_Å": 1.79, "the_cell's_moment_μB": 0, "highest_filled_orbital": {"eV": -0.02, "percent_on_the_guest": 0}, "lowest_empty_orbital": {"eV": 0.21, "percent_on_the_guest": 0}}, "0": {"is_settled": false, "nearest_atoms_Å": {"Si": [2.22, 2.6, 2.68, 2.75], "Ru": [2.32, 2.36, 2.58, 2.77]}, "largest_move_of_a_host_atom_Å": 1.59, "the_cell's_moment_μB": 1, "moment_on_the_guest_μB": 0.0, "highest_filled_orbital": {"eV": 0.11, "percent_on_the_guest": 0}, "lowest_empty_orbital": {"eV": 0.24, "percent_on_the_guest": 0}}}}, "HSE06": {"moments_and_shares": "Hirshfeld's and Voronoi's, in our DFT code", "by_charge": {"+1": {"is_settled": false, "nearest_atoms_Å": {"Si": [2.26, 2.68, 2.71, 2.78, 2.83], "Ru": [2.39, 2.41, 2.53, 2.72]}, "largest_move_of_a_host_atom_Å": 1.79, "the_cell's_moment_μB": 0, "highest_filled_orbital": {"eV": -0.12, "percent_on_the_guest": 1}, "lowest_empty_orbital": {"eV": 0.64, "percent_on_the_guest": 0}}, "-1": {"is_settled": false, "nearest_atoms_Å": {"Si": [2.33, 2.73, 2.73, 2.82, 2.84], "Ru": [2.46, 2.46, 2.55, 2.75, 2.82, 2.82, 2.89]}, "largest_move_of_a_host_atom_Å": 1.96, "the_cell's_moment_μB": 0, "highest_filled_orbital": {"eV": 0.15, "percent_on_the_guest": 0}, "lowest_empty_orbital": {"eV": 0.75, "percent_on_the_guest": 0}}}}, "DD-RSH-CAM": {"moments_and_shares": "Hirshfeld's and Voronoi's, in our DFT code", "by_charge": {"+1": {"is_settled": false, "nearest_atoms_Å": {"Si": [2.27, 2.69, 2.7, 2.78, 2.82], "Ru": [2.39, 2.42, 2.54, 2.72]}, "largest_move_of_a_host_atom_Å": 1.8, "the_cell's_moment_μB": 0, "highest_filled_orbital": {"eV": -0.08, "percent_on_the_guest": 1}, "lowest_empty_orbital": {"eV": 0.36, "percent_on_the_guest": 0}}, "-1": {"is_settled": false, "nearest_atoms_Å": {"Si": [2.34, 2.72, 2.74, 2.82, 2.83], "Ru": [2.45, 2.46, 2.55, 2.75, 2.8, 2.81, 2.88]}, "largest_move_of_a_host_atom_Å": 1.96, "the_cell's_moment_μB": 0, "highest_filled_orbital": {"eV": 0.11, "percent_on_the_guest": 0}, "lowest_empty_orbital": {"eV": 0.45, "percent_on_the_guest": 0}}}}}, "structure": {"host": {"relaxed_in": "r²SCAN", "relaxed_by": "our DFT code", "cell": {"a": 4.705}, "sites": [["Ru", "4a", 0.1206, 0.1206, 0.1206], ["Si", "4a", 0.4124, 0.4124, 0.4124]], "starting_structure": "a calculated one from the Materials Project"}, "defect_in_r²SCAN": {"supercell_vectors_Å": [[0.0, -4.705, -9.41], [-9.41, 0.0, 4.705], [-4.705, 9.41, 0.0]], "the_16_nearest_atoms_from_the_guest_by_charge_Å": {"+1, not settled": [["Si", 1.86, 1.29, 0.23], ["Ru", -2.25, -0.74, 0.14], ["Ru", 0.3, -2.12, -1.09], ["Ru", -1.1, 1.74, 1.48], ["Si", -1.1, -0.63, -2.37], ["Si", -1.19, -0.53, 2.36], ["Ru", 1.48, 0.46, -2.23], ["Si", -1.98, 1.79, -0.8], ["Si", 1.24, -2.09, 1.46], ["Ru", 2.72, -0.81, 0.15], ["Ru", 1.41, 0.48, 2.45], ["Ru", 0.25, 2.76, -0.93], ["Ru", -0.98, -3.01, 1.33], ["Si", 1.01, 2.87, 1.65], ["Si", -1.95, -2.9, -0.89], ["Ru", -0.97, 1.62, -3.32]], "0, not settled": [["Si", -1.7, -1.42, 0.2], ["Ru", 2.26, 0.54, 0.08], ["Ru", -0.37, 2.02, -1.18], ["Ru", 0.99, -1.92, 1.4], ["Si", 1.13, 0.36, 2.32], ["Si", 1.02, 0.44, -2.44], ["Si", -1.3, 1.97, 1.39], ["Ru", -1.49, -0.64, -2.24], ["Ru", -2.75, 0.64, 0.09], ["Si", 1.9, -1.94, -0.86], ["Ru", -1.45, -0.66, 2.42], ["Ru", -0.28, -2.96, -1.03], ["Ru", 0.93, 2.85, 1.34], ["Si", 1.87, 2.73, -0.89], ["Si", -1.13, -3.07, 1.62], ["Ru", 0.89, -1.81, -3.41]]}}}, "notes": {"on all the methods": ["Charges from +1 to −1 were calculated, in a supercell of 72 atoms whose images lie 10.5 Å apart. There, at one mean-value k-point, away from Γ, VASP relaxed 51 defect structures with PBEsol, and then, with r²SCAN, the best at each charge that the defect held. A relaxation stops, often at its first step in the second functional, once it is predicted to gain under 4 meV more in the first or 8 meV in the second (16 after its first step), and that gain is counted. One that runs out of steps may have up to 50 meV left. The size correction (after Kumagai and Oba) uses a static permittivity of 50. Across a direct gap of only 0.43 eV that permittivity may be too large, and so the correction too small. Of the structures in PBEsol, 36 began from random places, at charges of +1, 0 and −1, and 16 of these came to no usable end. Where PBEsol left other forms near the best there, the lowest few were relaxed in r²SCAN too. That stage, with its finds carried to nearby charges, lowered the first supercell's own state by 0.14 eV at +1 and 0.27 eV at −1.", "Only its likeliest places and some random ones were calculated, so a lower one may have been missed.", "A guest that takes a host atom's site, and leaves that atom between the others, can count as this defect too, but the search often misses such forms. The values aren't compared with those of the two as separate defects, which may cost less.", "Only the nearest neighbours are listed, so longer bonds may be left out.", "Every value leaves out spin–orbit coupling, which in r²SCAN narrows the host's gap by 0.07 eV (25%).", "The host was relaxed with its symmetry kept. On a coarser k-mesh that both codes took, VASP's gap with the supercell's PAW files differs from our DFT code's in HSE06 by −0.002 eV (−0.3%), and in DD-RSH-CAM by −0.002 eV (−0.4%).", "DD-RSH-CAM's share of exact exchange comes from the electronic permittivity in r²SCAN, and wasn't made self-consistent. Fitted to the screening in the random-phase approximation on r²SCAN's bands, its inverse range is 1.54 Å⁻¹.", "The search can still miss a lower structure. In 91 settled defects of a random sample, twelve further random starting structures at each charge that they held lowered the least energy at some Fermi level by over 0.1 eV in 11, in r²SCAN's first supercell. The median of those falls was 0.4 eV (17% of the gap), and the largest 1.9 eV. Counting unstable charges too, 27 of 424 states fell by over 0.1 eV. This record's values include no such further random structures.", "At a charge of +1 and −1, the stage with random starts replaced the search's earlier state, for a gain of under 0.5 eV. That earlier state didn't go on to any larger supercell or hybrid, where it could be the lower. ", "To scale any error here, 0.1 eV is 13% of this crystal's gap in HSE06. The tests and other runs of ours that the methods' notes cite mostly used earlier builds of the programs."], "on r²SCAN": ["Aligned by the mean electrostatic potential, HSE06's valence-band top lies 0.31 eV below r²SCAN's, and its conduction-band bottom 0.14 eV above r²SCAN's, whose gap is 0.29 eV with the supercell's settings. Unless it is said below, a deep level stays put while those edges move, so its depth changes by that edge's shift.", "With r²SCAN, VASP also relaxed the states that are stable or nearly so in a larger supercell, of 160 atoms whose images lie 14.1 Å apart, and corrected them likewise. That changed their energies by −0.13 eV at +1 and +0.04 eV at −1. In that cell they and the perfect crystal were last relaxed with four k-points in place of one, which by itself changed their energies by up to 0.02 eV, except that a state with a trapped or a widely spread carrier kept one, and takes that change from a state without it. One more state was run in that cell, but at a charge of 0, a carrier that was held in the first cell didn't stay localised there by our test, which can be too strict, so its energy is less sure. The results include those changes, while the structures are the first cell's. Any other charge takes the change of the nearest one that was repeated. Counting from the valence-band top, the first cell alone gave (+1/−1) at 0.58 eV. Not all of that is settled. A still larger cell might move the formation energy by up to as much again, either way.", "At a charge of +1, it has 3 Si at 2.27 to 2.69 Å and 4 Ru at 2.37 to 2.71 Å, and one Si atom has moved 1.8 Å away from it. At a charge of 0, with one unpaired electron and 37% of the atoms' spin on four Ru, it has 3 Si at 2.22 to 2.68 Å and 3 Ru at 2.32 to 2.58 Å, and one Si atom has moved 1.6 Å away from it.", "These further numbers aren't settled. A state at a charge of −1 isn't counted, since a carrier is too loosely held for this method to be trusted on its energy. If it is counted, then by r²SCAN's own states, at +1, 0 and −1, (+1/−1) lies 0.07 eV below the conduction-band bottom. A carrier in a wide orbital is counted from its band edge there, and moves with it from r²SCAN to HSE06. The energy of so spread an electron depends on the cell. At its one k-point, the perfect crystal's lowest empty level lies 0.01 eV above the conduction-band bottom.", "At a charge of 0 the larger supercell gave no usable energy for its lowest state, so that charge's energy and levels aren't settled. That charge may be the lowest in mid-gap, so the energy there isn't settled.", "These numbers aren't settled, and are only for information. The charges that came out stable are +1 and 0. With the Fermi level at the valence-band top, the formation energy came out at 7.05 eV at a charge of 0. Counted from the valence-band top, the runs put the level (+1/0) at 0.68 eV. In mid-gap the formation energy came out at 6.74 eV.", "The chemical potentials rest on energies at 0 K in r²SCAN, by our DFT code, of the elements, the host and any competing phases, each relaxed within its symmetry and searched for lower magnetic states in small cells. Those phases were picked from lists of known and predicted crystals by earlier calculations and learned potentials' estimates, so one may have been missed. Unmeasured cells that seem to be only the host with a little of the guest weren't counted.", "At a charge of +1 it has in effect taken one Si's site in the first supercell, so the atom without a site is the host's."], "on HSE06": ["Our DFT code then relaxed the perfect cell and three of the defect's structures in HSE06, on the same lattice. The perfect cell's atoms moved by up to 0.02 Å, which gained 0.09 eV, and the defect's structures were given the same moves beforehand. The valence-band top and the gap of 0.74 eV are HSE06's by our DFT code for the crystal's own cell, whose atoms were relaxed likewise, but on a k-mesh and with its symmetry kept. That hardly changed the gap.", "The study in r²SCAN has these doubts. At a charge of 0 the larger supercell gave no usable energy for its lowest state, so that charge's energy and levels aren't settled. That charge may be the lowest in mid-gap, so the energy there isn't settled. The hybrid started only from its structures, so a level beside a charge of 0 isn't settled here either.", "A charge more negative than 0 would be unusual for this defect, and isn't counted.", "At each structure's end our DFT code searched for a lower electronic state, with the net spin free. The atoms were held in that search, so it can miss a state that is lower only once they have moved. For the states that count it found none more than 0.03 eV lower.", "With r²SCAN, VASP also relaxed the states that are stable or nearly so in a larger supercell, of 160 atoms whose images lie 14.1 Å apart, and corrected them likewise. That changed their energies by −0.13 eV at +1 and +0.04 eV at −1. In that cell they and the perfect crystal were last relaxed with four k-points in place of one, which by itself changed their energies by up to 0.02 eV, except that a state with a trapped or a widely spread carrier kept one, and takes that change from a state without it. One more state was run in that cell, but at a charge of 0, a carrier that was held in the first cell didn't stay localised there by our test, which can be too strict, so its energy is less sure. HSE06 wasn't run in that cell, and its energies at those charges are given the same changes. Any other charge takes the change of the nearest one that was repeated.", "As the Fermi level rises through the gap, the defect's charge seems to go from +1 to −1. (+1/−1) isn't settled, and came out 0.51 eV above the valence-band top and 0.23 eV below the conduction-band bottom. It takes more than one electron at once, but there the charge 0 lies 0.01 eV higher, so near that a negative U isn't shown.", "Counting from the valence-band top, the study from r²SCAN's energies, in the same gap, has (+1/0) at 0.68 eV. Not all of that study's levels are settled.", "At a charge of +1, it has 3 Si at 2.26 to 2.71 Å and 4 Ru at 2.39 to 2.72 Å, and one Si atom has moved 1.8 Å away from it. At a charge of −1, it has 4 Si at 2.33 to 2.82 Å and 6 Ru at 2.46 to 2.82 Å, and one Si atom has moved 2.0 Å away from it.", "The defect's own relaxation in HSE06 gained 0.03 eV at +1, 0.06 eV at 0 and 0.09 eV at −1.", "The following capture's numbers are only for information, and aren't settled, since one of its two states isn't counted as stable. At a charge of −1 the defect can capture a hole from the valence-band top, which frees 0.50 eV. Its luminescence isn't settled, since too much of its relaxation depends on how the final state lies in the supercell, so these numbers are only for information. The atoms then move, by 7.7 amu^½ Å in mass-weighted distance, and give 0.01 eV to phonons, so the emission peaks at 0.49 eV. They relax too little within the cell for the phonons' energy to be told from noise, but by a classical estimate the band is 0.05 eV wide at half its height at 300 K. The two states' parabolas cross 6.0 eV up, which is the classical barrier to capture without light. Any error in HSE06's gap passes into these energies. The two charges' structures weren't found in matching places and orientations, and copies that are alike in the crystal can differ in energy in this supercell at its one k-point. So the final state was relaxed again from its copy nearest the initial structure, and ended 0.08 eV lower. The relaxation above is to the state as first found, and is unsure by at least that difference, which is 786% of it. This capture is at the level (0/−1), 0.50 eV above the valence-band top and 0.24 eV below the conduction-band bottom. That isn't among the levels above, since the state at a charge of 0 misses being stable by 0.01 eV where it comes nearest. In that state, with one unpaired electron and 61% of the atoms' spin on three Ru, it has 2 Si at 2.20 to 2.61 Å and 3 Ru at 2.34 to 2.58 Å, and one Si atom has moved 1.6 Å away from it.", "At a charge of −1 the defect has more electrons than its kind usually holds. The extra electrons may be trapped on the host's atoms beside it, and no run shows whether they would be lower if trapped far away.", "At a charge of +1 and −1 it has in effect taken one Si's site in the first supercell, so the atom without a site is the host's."], "on DD-RSH-CAM": ["Our DFT code then relaxed the perfect cell and three of the defect's structures in DD-RSH-CAM, on the same lattice. The perfect cell's atoms moved by up to 0.01 Å, which gained 0.03 eV, and the defect's structures were given the same moves beforehand. The valence-band top and the gap of 0.47 eV are DD-RSH-CAM's by our DFT code for the crystal's own cell, whose atoms were relaxed likewise, but on a k-mesh and with its symmetry kept. That hardly changed the gap. DD-RSH-CAM's share of exact exchange falls from 100% at short range to 3% at long range, which is the inverse of the crystal's electronic permittivity, and is half way between at 0.3 Å. Where a band edge is made of d levels whose shell isn't full, DD-RSH-CAM's gap can be far too wide: by 1 to 3 eV in the monoxides from MnO to NiO (Liu et al., 2020, J. Phys.: Condens. Matter 32, 015502). In our tests it is 0.7 eV too wide in TiO₂, whose shell is empty, and in LiCoO₂, whose cobalt has no moment, it is 6.5 eV where HSE06 gives 4.2.", "The study in r²SCAN has these doubts. At a charge of 0 the larger supercell gave no usable energy for its lowest state, so that charge's energy and levels aren't settled. That charge may be the lowest in mid-gap, so the energy there isn't settled. The hybrid started only from its structures, so a level beside a charge of 0 isn't settled here either.", "A charge more negative than 0 would be unusual for this defect, and isn't counted.", "At a charge of 0 the relaxation missed a lower structure, that of the next charge, so its levels aren't settled.", "At each structure's end our DFT code searched for a lower electronic state, with the net spin free. The atoms were held in that search, so it can miss a state that is lower only once they have moved. For the states that count it found none more than 0.03 eV lower.", "With r²SCAN, VASP also relaxed the states that are stable or nearly so in a larger supercell, of 160 atoms whose images lie 14.1 Å apart, and corrected them likewise. That changed their energies by −0.13 eV at +1 and +0.04 eV at −1. In that cell they and the perfect crystal were last relaxed with four k-points in place of one, which by itself changed their energies by up to 0.02 eV, except that a state with a trapped or a widely spread carrier kept one, and takes that change from a state without it. One more state was run in that cell, but at a charge of 0, a carrier that was held in the first cell didn't stay localised there by our test, which can be too strict, so its energy is less sure. DD-RSH-CAM wasn't run in that cell, and its energies at those charges are given the same changes. Any other charge takes the change of the nearest one that was repeated.", "As the Fermi level rises through the gap, the defect's charge seems to go from +1 to −1. (+1/−1) isn't settled, and came out 0.31 eV above the valence-band top and 0.15 eV below the conduction-band bottom. It takes more than one electron at once, but there the charge 0 lies 0.06 eV higher, so near that a negative U isn't shown.", "Counting from the valence-band top, the study from r²SCAN's energies, in HSE06's gap of 0.7 eV, has (+1/0) at 0.68 eV. That puts (+1/0) 0.06 eV below HSE06's conduction-band bottom. Not all of that study's levels are settled.", "At a charge of +1, it has 3 Si at 2.27 to 2.70 Å and 4 Ru at 2.39 to 2.72 Å, and one Si atom has moved 1.8 Å away from it. At a charge of −1, it has 5 Si at 2.34 to 2.83 Å and 6 Ru at 2.45 to 2.81 Å, and one Si atom has moved 2.0 Å away from it.", "The defect's own relaxation in DD-RSH-CAM gained 0.02 eV at +1, 0.03 eV at 0 and 0.04 eV at −1.", "The following capture's numbers are only for information, and aren't settled, since one of its two states isn't counted as stable. At a charge of −1 the defect can capture a hole from the valence-band top, which frees 0.26 eV. Its luminescence isn't settled, since with the atoms held the charge of 0 came out below its relaxed state, so these numbers are only for information. The relaxation is −0.08 eV within the cell, and −0.08 eV with the correction for its size, which would put the emission's peak at 0.34 eV. This capture is at the level (0/−1), 0.26 eV above the valence-band top and 0.21 eV below the conduction-band bottom. That isn't among the levels above, since the state at a charge of 0 misses being stable by 0.06 eV where it comes nearest. In that state, with one unpaired electron and 46% of the atoms' spin on three Ru, it has 3 Si at 2.21 to 2.68 Å and 3 Ru at 2.34 to 2.59 Å, and one Si atom has moved 1.6 Å away from it.", "At a charge of −1 the defect has more electrons than its kind usually holds. The extra electrons may be trapped on the host's atoms beside it, and no run shows whether they would be lower if trapped far away.", "At a charge of +1 and −1 it has in effect taken one Si's site in the first supercell, so the atom without a site is the host's."]}, "run_times": ["HSE06 single point, with a search for lower states, in our DFT code, 2 runs (72 to 73 atoms): 458 to 474 s each on 8 vCPUs (Intel Xeon).", "HSE06 relaxation, with a search for lower states, in our DFT code, 5 runs (72 to 73 atoms): 277 to 2,061 s each on 8 vCPUs (AMD EPYC, Intel Xeon).", "HSE06 band edges of the host in our DFT code (8 atoms): 9 s on 16 vCPUs (AMD EPYC).", "HSE06 relaxation of the host's own cell in our DFT code (8 atoms): 15 s on 8 vCPUs (AMD EPYC).", "HSE06 band edges of the host in our DFT code (8 atoms): 16 s on 8 vCPUs (Intel Xeon).", "DD-RSH-CAM single point, with a search for lower states, in our DFT code, 2 runs (72 to 73 atoms): 685 to 1,196 s each on 8 vCPUs (Intel Xeon).", "DD-RSH-CAM relaxation, with a search for lower states, in our DFT code, 4 runs (72 to 73 atoms): 346 to 2,857 s each on 8 vCPUs (AMD EPYC, Intel Xeon).", "DD-RSH-CAM band edges of the host in our DFT code (8 atoms): 11 s on 16 vCPUs (AMD EPYC).", "DD-RSH-CAM relaxation of the host's own cell in our DFT code (8 atoms): 20 s on 8 vCPUs (AMD EPYC).", "DD-RSH-CAM band edges of the host in our DFT code (8 atoms): 23 s on 8 vCPUs (AMD EPYC).", "HSE06 single point of a reference in our DFT code (1 atoms): 15 s on 8 vCPUs (AMD EPYC).", "r²SCAN single point, with a search for lower states, in our DFT code, 3 runs (72 to 73 atoms): 95 to 265 s each on 8 vCPUs (AMD EPYC, Intel Xeon).", "r²SCAN single point of a reference in our DFT code (1 atoms): 3 s on 8 vCPUs (AMD EPYC)."]}